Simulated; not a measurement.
{"formula": "In2AlSb3", "space_group": "I-4m2", "property": "point defect", "of": {"defect": "Mg on Al's site"}, "method": {"name": "r²SCAN+rVV10 supercell at one k-point, searched from several starting structures in PBEsol, corrected for its size, and set against HSE06's band edges", "program": "VASP 6.6.1, with our DFT code for the band edges and the permittivity, and pydefect 0.10.1 for the correction", "known_error": "Twenty-four acceptors' levels were 0.26 eV from measured ones on average, and mostly too deep; formation energies were 0.5 eV off for Schottky and Frenkel pairs, nearly all in halides, and a like calculation of neutral oxygen vacancies was 0.8 eV off."}, "notes": ["Charges from +1 to −1 were calculated, in a supercell of 54 atoms whose images lie 13.6 Å apart. There, at one mean-value k-point, away from Γ, VASP relaxed six defect structures with PBEsol, and then, with r²SCAN+rVV10, the best at each charge that the defect held. A relaxation stops, often at its first step in the second functional, once it is predicted to gain under 4 meV more in the first or 8 meV in the second, and that gain is counted. One that runs out of steps may have up to 50 meV left. The size correction (after Kumagai and Oba) uses a static permittivity of 14.4 to 14.7 by axis.", "Only the nearest neighbours are listed, so longer bonds may be left out.", "The remaining notes are on the crystal's structure and ground state.", "Without spin–orbit coupling, a narrow gap in r²SCAN+rVV10 of a compound of Sb, Te, Hg or Tl can be too wide as well as too narrow.", "With spin–orbit coupling a gap in r²SCAN+rVV10 is usually too narrow, so it needn't be nearer the real one than the gap without."], "values": {"host_band_gap_eV": 0.94, "stable_charges": [0, -1], "transition_levels": [{"charges": "0/-1", "above_valence_band_eV": 0.02, "below_conduction_band_eV": 0.91, "kind": "shallow acceptor"}], "formation_energy_with_fermi_level_at_valence_band_top_eV": {"0": 0.59, "-1": 0.62}, "formation_energy_with_fermi_level_in_mid_gap_eV": 0.15, "growth_for_these_energies": {"favours_the_defect": "most", "chemical_potentials_from_elements_at_0_K_eV": {"Mg": -0.82, "Al": -0.48}, "in_equilibrium_with": ["the phases into which the crystal would decompose, in its place", "elemental Sb", "solid InSb from the Materials Project", "solid Mg₃Sb₂ from the Materials Project"]}}, "structure": {"cell": {"a": 4.519, "c": 19.214}, "sites": [["In", "4e", 0, 0, 0.3365], ["Al", "2a", 0, 0, 0], ["Sb", "2c", 0, 0.5, 0.25], ["Sb", "4f", 0, 0.5, 0.5762]], "relaxed_in": "r²SCAN+rVV10", "starting_structure": "a calculated one, made by putting other elements into a structure from the Materials Project or the Crystallography Open Database and relaxing it with the learned potential PET-OMat"}, "ground_state": {"method": "r²SCAN+rVV10", "program": "our DFT code", "energy_above_hull_meV_per_atom": 8, "magnetic_order": "none"}, "notes_on_the_results": {"notes": ["Aligned by the mean electrostatic potential, HSE06's valence-band top lies 0.15 eV below r²SCAN+rVV10's, and its conduction-band bottom 0.10 eV above r²SCAN+rVV10's, whose gap is 0.69 eV with the supercell's settings. These values leave out spin–orbit coupling, which narrows the ground state's gap by 0.21 eV. Unless it is said below, a deep level stays put while those edges move, so its depth changes by that edge's shift.", "The level (0/−1) is shallow: no deeper state of its hole was found by a search that began in PBEsol, and a hydrogen-like model with a calculated band mass of 0.37 free-electron masses binds it by roughly 0.023 eV.", "At a charge of −1, it has 4 Sb at 2.76 Å, where Al had 4 Sb at 2.69 Å.", "These energies put the crystal 8 meV per atom above its competing phases of other formulas, which is within the functional's error, so it is taken as level with them, which narrows the chemical potentials' range or fixes them.", "With the Fermi level less than 0.32 eV below the conduction-band bottom its energy is below zero, so it would form until it had pushed the Fermi level back."]}, "run_times": {"this_property": ["Our DFT code, r²SCAN single point, 2 runs (6 atoms): 7 s (75 k-points) and 12 s (243 k-points) on 4 vCPUs (AMD EPYC).", "Our DFT code, r²SCAN single point with band energies, 3 runs (6 atoms, 147 k-points): from 7 s (bands at 4 k-points) to 18 s (bands at 65 k-points) on 4 vCPUs (AMD EPYC), summing to 33 s.", "Our DFT code, HSE06 single point (6 atoms, 72 k-points): 26 s on 16 vCPUs (AMD EPYC).", "Our DFT code, r²SCAN DFPT Γ-point phonons, permittivity and Born charges with their ground state (6 atoms, 243 k-points, further k-points of its own for the field's response): 49 s on 16 vCPUs (AMD EPYC).", "pydefect, finite-size charge corrections, 5 runs: 2 to 3 s each on 4 vCPUs (Intel Xeon), summing to 12 s.", "Its runs, timed or not, include those on the perfect crystal, and any on an element, but not those behind its hull of competing phases."]}}